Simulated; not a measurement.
{"series": "Sharp joins with TiSi(010)", "what_changes": "the other conductor, and with it the match of the lattices", "about": "These values are gathered from the members' own records, and the series may have further members that aren't given here. A pair of members is compared in the methods that have both. The methods disagree on it if two put it in opposite orders, each by more than any stated margin, and it's otherwise too close to tell if one is within that margin. Signs are counted likewise. A percentage is null where the mean size is within the margin. Agreement between methods doesn't show that they're right.", "quantities": [{"quantity": "the specific resistance at 300 K, in fΩ m²", "methods_and_checks": [{"for": ["Cu(111)", "Ir(111)", "Mo(110)", "Rh(111)", "Ru(0001)", "W(110)"], "about": "Landauer transmission at zero bias between perfect leads, by plane-wave DFT, with every method on one structure. The value is 1/G − (1/G₁ + 1/G₂)/2, where G₁ and G₂ are the ballistic conductances of the two leads alone. This method missed its lab check. On sharp joins of 27 pairs of elemental metals, the main method differed from the resistances measured in cold, mostly sputtered multilayers by a factor of 1.8 on average, with 16 too high, and several off by over threefold. A magnet counted by a quarter of the sum of its two spins' resistances. Without the 4 pairs that mix most in those samples the mean factor was 1.6. Where two pairs' measurements differ by over 75%, it ordered them rightly 83% of the time. Through a layer of h-BN it was many orders of magnitude under the one measurement, whose transferred sheet may not have been in clean contact. We found no usable measurement for a conducting liner, a residue or a compound's join."}, {"for": ["Co(0001)"], "about": "Landauer transmission at zero bias between perfect leads, by plane-wave DFT, with every method on one structure. The value is 1/G − (1/G₁ + 1/G₂)/2, where G₁ and G₂ are the ballistic conductances of the two leads alone. In a magnet each spin's resistance is found alone, and the two are combined in parallel. This method missed its lab check. On sharp joins of 27 pairs of elemental metals, the main method differed from the resistances measured in cold, mostly sputtered multilayers by a factor of 1.8 on average, with 16 too high, and several off by over threefold. A magnet counted by a quarter of the sum of its two spins' resistances. Without the 4 pairs that mix most in those samples the mean factor was 1.6. Where two pairs' measurements differ by over 75%, it ordered them rightly 83% of the time. Through a layer of h-BN it was many orders of magnitude under the one measurement, whose transferred sheet may not have been in clean contact. We found no usable measurement for a conducting liner, a residue or a compound's join."}], "members": [{"member": "Cu(111)", "note": "12:2 cells of Cu:TiSi, with their closest rows 0° apart and strains of up to 0.7%. Other forms, in r²SCAN: 6.29 (0.02 J/m² higher).", "r²SCAN": 6.02, "PBEsol": 5.89, "LAK": 6.13}, {"member": "Co(0001)"}, {"member": "Ir(111)", "note": "15:3 cells of Ir:TiSi, with their closest rows 8° apart and strains of up to 1.3%. Other forms, in r²SCAN: 4.64 (0.04 J/m² higher).", "r²SCAN": 4.39, "PBEsol": 4.25, "LAK": 4.54, "PBEsol+SOC": 4.39}, {"member": "Mo(110)", "note": "14:3 cells of Mo:TiSi, with their closest rows 1° apart and strains of up to 1.6%.", "r²SCAN": 5.09, "PBEsol": 4.87, "LAK": 5.29}, {"member": "Rh(111)", "note": "15:3 cells of Rh:TiSi, with their closest rows 8° apart and strains of up to 1.9%. Other forms, in r²SCAN: 4.17 (0.00 J/m² higher).", "r²SCAN": 4.45, "PBEsol": 4.26, "LAK": 4.55}, {"member": "Ru(0001)", "note": "15:3 cells of Ru:TiSi, with their closest rows 8° apart and strains of up to 1.6%. Other forms, in r²SCAN: 4.51 (0.01 J/m² higher).", "r²SCAN": 4.19, "PBEsol": 4.09, "LAK": 4.27}, {"member": "W(110)", "note": "9:2 cells of W:TiSi, with their closest rows 4° apart and strains of up to 2.5%.", "r²SCAN": 5.41, "PBEsol": 5.1, "LAK": 5.9, "PBEsol+SOC": 5.46}]}, {"quantity": "the work of adhesion (the least, where several interfaces were parted), in J/m²", "methods_and_checks": ["Plane-wave DFT, at 0 K, with the other methods as single points. Works of adhesion missed our lab check, on 12 similar pairs, nearly all with Cu. Clean cells at 0 K differed from the measurements, most of which were made hot, by 99% of their size on average (10 too high)."], "members": [{"member": "Cu(111)", "note": "12:2 cells of Cu:TiSi, with their closest rows 0° apart and strains of up to 0.7%.", "r²SCAN": 2.62, "PBEsol": 2.87, "RPBE": 2.01}, {"member": "Co(0001)"}, {"member": "Ir(111)", "note": "15:3 cells of Ir:TiSi, with their closest rows 8° apart and strains of up to 1.3%.", "r²SCAN": 4.58, "PBEsol": 4.82, "RPBE": 3.87}, {"member": "Mo(110)", "note": "14:3 cells of Mo:TiSi, with their closest rows 1° apart and strains of up to 1.6%.", "r²SCAN": 3.73, "PBEsol": 4.03, "RPBE": 3.22}, {"member": "Rh(111)", "note": "15:3 cells of Rh:TiSi, with their closest rows 8° apart and strains of up to 1.9%.", "r²SCAN": 4.51, "PBEsol": 4.79, "RPBE": 3.79}, {"member": "Ru(0001)", "note": "15:3 cells of Ru:TiSi, with their closest rows 8° apart and strains of up to 1.6%.", "r²SCAN": 4.31, "PBEsol": 4.62, "RPBE": 3.65}, {"member": "W(110)", "note": "9:2 cells of W:TiSi, with their closest rows 4° apart and strains of up to 2.5%.", "r²SCAN": 4.07, "PBEsol": 4.32, "RPBE": 3.51}]}]}